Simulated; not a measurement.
{"material": "amorphous As₁₅Te₃₃S₂₆Se₂₆", "family": "infrared chalcogenide glasses", "design": {"base": "Te", "second": "Se", "second_percent": 26, "third": "As", "third_percent": 15, "fourth": "S", "fourth_percent": 26}, "nominal_atomic_percent": {"As": 15.0, "S": 26.0, "Se": 26.0, "Te": 33.0}, "method": "One cell of this glass. A learned potential (a NEP) made a melt of about 99 atoms at 1400 K. The DFT code then cooled it on r²SCAN+rVV10's own forces, from 1200 to 300 K at 14 K/ps under 0.3 GPa, at Γ, with large-core PAW datasets, a cutoff of 300 eV, a smearing of 0.15 eV, steps of 7 fs and a loose convergence of the electrons. It then relaxed the atoms and the volume at 0 K, with its usual datasets. One cell's values scatter about the glass's. The load was chosen to bring six trial glasses near their measured densities when a learned potential cooled them. So fast a quench leaves more disorder than a real glass has, and the composition may really crystallise or unmix. The DFT code calculated the cells in r²SCAN+rVV10 at Γ, without spin. A cell counts as relaxed if no force is over 0.15 eV/Å. A learned potential proposes how the ions follow a strain or a field, and directions in which it slides are pinned. That can leave one cell's modulus a fifth too high. The moduli are Voigt's averages, an upper bound. Neighbours are counted within 0.4 Å of the sum of their covalent radii but not across four-membered rings, and their means are over the atoms. The mean bond length averages each kind of bond's median. The formation energy is from the elements' crystals, in the same build and at the same cutoff but on their own k-meshes, with no correction. The electrons' responses are plain r²SCAN's. ε∞ and the Born charges are by perturbation theory, on a shifted 2×2×2 mesh. The spectrum is the DFT code's, of independent electrons on a 2×2×2 mesh, with the empty bands raised by HSE06's shift. Tauc's line is fitted where α is 100,000 to 400,000 per cm. The index is at 1550 nm, from that spectrum alone. The index leaves out the defects' absorption, below the Tauc gap or under 0.25 eV in r²SCAN. From that cut up to the foot of the range of Tauc's fit, or to 0.2 eV above the cut if that is higher, ε₂ is capped by a curve of Tauc's form, (1 − cut/E)², which is scaled to meet the spectrum there, so that ε₂ falls to zero with no step. That shape is a choice. The cut, and the share of ε₂ that the cap keeps, are the whole glass's. A nearly gapless cell's index can be a fifth from the others'. In plain r²SCAN this cell's gap is 0.84 eV at Γ, but 0.79 eV on the spectrum's mesh, so a gap at Γ overstates its band gap.", "check_against_measurements": "None of these values has been checked against measurements.", "atoms_in_the_cell": {"As": 16, "S": 26, "Se": 26, "Te": 33}, "density_g_per_cm3": 4.327, "youngs_modulus_gpa": null, "mean_coordination": 2.238, "mean_bond_length_angstrom": 2.466, "formation_energy_ev_per_atom": 0.048, "static_dielectric_constant": 15.76, "refractive_index": 3.058, "tauc_gap_ev": 1.16, "bulk_modulus_gpa": null, "shear_modulus_gpa": null, "electronic_dielectric_constant": 9.274, "hse06_gap_between_levels_at_gamma_ev": 1.265, "failures": [], "structure_relaxed_by_dft": {"cubic_cell_side_angstrom": 14.711, "positions_angstrom": {"As": [[2.759, 8.591, 10.563], [4.907, 11.874, 5.358], [13.977, 6.529, 9.122], [2.68, 2.249, 7.111], [5.71, 0.367, 6.798], [0.935, 14.318, 8.545], [4.085, 5.241, 1.57], [6.032, 7.839, 9.909], [13.408, 11.292, 14.222], [8.913, 6.503, 8.156], [9.855, 0.267, 8.293], [13.371, 1.175, 5.689], [7.71, 13.056, 1.808], [1.442, 11.652, 10.193], [6.853, 2.041, 1.246], [11.363, 1.355, 2.686]], "S": [[11.958, 11.292, 2.6], [4.958, 2.48, 7.175], [8.204, 6.294, 6.05], [14.56, 12.92, 13.093], [4.644, 7.025, 0.196], [12.242, 14.539, 1.328], [5.569, 8.083, 12.054], [2.217, 3.221, 5.088], [10.123, 10.241, 8.969], [7.77, 2.134, 13.819], [9.45, 1.304, 10.167], [13.771, 3.64, 12.001], [2.608, 4.437, 10.202], [3.966, 7.387, 9.068], [7.647, 0.768, 5.903], [12.755, 2.994, 6.922], [4.387, 3.755, 0.006], [11.405, 11.848, 13.417], [0.532, 12.122, 8.16], [7.121, 11.402, 5.475], [6.299, 13.621, 13.282], [3.399, 10.652, 9.614], [8.719, 10.666, 10.415], [7.797, 4.087, 1.788], [6.367, 5.113, 2.876], [2.323, 13.785, 10.268]], "Se": [[11.165, 3.222, 14.586], [4.412, 1.659, 12.098], [12.51, 11.191, 6.434], [4.363, 10.161, 3.764], [8.161, 12.744, 14.168], [5.027, 13.879, 3.997], [12.265, 14.498, 8.493], [8.377, 0.613, 2.41], [13.213, 7.012, 6.893], [3.381, 11.094, 13.478], [0.506, 10.838, 4.277], [10.056, 8.91, 4.516], [11.267, 0.271, 4.879], [11.984, 7.326, 10.239], [2.45, 14.626, 6.641], [14.493, 9.449, 12.934], [1.7, 7.675, 2.809], [9.304, 3.383, 4.596], [6.1, 14.286, 9.159], [8.862, 4.975, 11.139], [9.834, 1.407, 13.888], [11.807, 4.388, 12.592], [8.677, 8.154, 13.489], [10.46, 4.777, 8.159], [14.181, 2.949, 8.57], [5.726, 3.901, 4.604]], "Te": [[5.096, 12.076, 11.855], [13.174, 6.196, 1.128], [6.792, 5.257, 9.571], [11.78, 13.035, 11.234], [6.133, 7.534, 6.218], [2.409, 11.361, 2.668], [0.8, 8.618, 8.807], [8.196, 5.61, 13.509], [10.452, 8.472, 0.552], [9.056, 13.158, 10.542], [2.254, 7.385, 5.284], [8.909, 2.737, 7.125], [3.687, 2.439, 3.358], [0.93, 4.911, 1.268], [2.001, 5.72, 12.133], [1.216, 0.999, 2.214], [10.776, 11.422, 4.817], [2.287, 2.092, 10.814], [0.32, 5.55, 5.846], [14.136, 8.866, 2.897], [13.112, 7.302, 13.198], [13.638, 13.025, 2.69], [11.408, 4.683, 4.29], [5.123, 13.348, 1.517], [13.009, 1.564, 10.432], [12.129, 9.938, 10.262], [0.468, 2.471, 14.704], [6.946, 9.897, 7.354], [6.551, 1.577, 10.574], [13.543, 2.772, 3.507], [1.963, 13.088, 14.221], [8.51, 9.004, 2.549], [4.796, 5.703, 12.905]]}}, "notes_on_the_results": {"why_null": "Values of youngs_modulus_gpa, bulk_modulus_gpa and shear_modulus_gpa that aren't known to be sound are left out."}, "run_times": ["melt and quench on a learned NEP in LAMMPS, and an anneal on PET-MAD-S 1.6, of which only 4 hot melts are used here, 6 runs (96 to 101 atoms): 973 to 1,135 s each on 4 vCPUs (AMD EPYC).", "r²SCAN+rVV10 dynamics in the DFT code, for one of a quench's four stages, 16 runs (96 to 101 atoms): 250 to 522 s each on one H100.", "r²SCAN+rVV10 relaxation, 4 runs (96 to 101 atoms): 172 to 400 s each on 8 vCPUs (AMD EPYC, Intel Xeon).", "r²SCAN optical spectrum and HSE06 levels in the DFT code, 4 runs (96 to 101 atoms): 115 to 241 s each on 16 vCPUs (AMD EPYC, Intel Xeon).", "r²SCAN+rVV10 elastic constants in the DFT code, with the ions' moves proposed by the learned potential PET-MAD-S 1.6, 4 runs (96 to 101 atoms): 256 to 616 s each on 16 vCPUs (AMD EPYC, Intel Xeon).", "r²SCAN response to a field in the DFT code, 4 runs (96 to 101 atoms): 19 to 26 s each on one H100.", "r²SCAN+rVV10 force constants in the DFT code, along moves proposed by the learned potential PET-MAD-S 1.6, 4 runs (96 to 101 atoms): 135 to 292 s each on 16 vCPUs (AMD EPYC, Intel Xeon)."]}